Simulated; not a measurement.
{"formula": "ErPtIn", "space_group": "P-62m", "property": "surface energy and work function", "of": {"face": "(1 1 -2 1)", "terminations": ["Pt0.5In (out of PtIn), with Er at 0.47 Å beneath it as cut", "0.5 Pt (out of PtIn), with 2 Pt at 1.34 Å beneath it as cut"]}, "method": {"name": "r²SCAN on a slab", "program": "our DFT code", "known_error": "In our r²SCAN tests, work functions were 0.2 eV too low on average and up to 0.7 (37 faces of 16 crystals), and five elements' mean surface energies within 21% of measurement; compounds' are untested."}, "notes": ["The surface stress is rough: in our test on one face of a metal, it went from 0.8 to 1.9 N/m with the mesh and the thickness.", "The cut shares one plane's atoms unevenly between the two sides, and a face that ends in a whole plane can have very different values.", "The slab's two sides differ, so its energy and stress are their means, and any pair of numbers is in the order of the terminations.", "The slab is bare and stoichiometric. A learned potential (PET-OMat) chose its cut and starting positions, from which r²SCAN relaxed it, with its middle held. A reconstruction may have been missed, and no other thickness was tried.", "The values leave out spin–orbit coupling.", "The remaining notes are on the crystal's structure and ground state.", "Er is calculated as trivalent, with its 4f electrons held in the core, so their moment and levels are left out. Its PAW file is pslibrary's, regenerated with an added f projector that was set by agreement with VASP.", "The ground state's values with spin–orbit coupling are our DFT code's without it, plus the changes that VASP finds in r²SCAN, since our DFT code can't add it with our PAW files that hold 4f electrons in the core."], "caution": "The crystal's structure or ground state is in some doubt; see the notes after the results.", "values": {"mean_surface_energy_J_per_m2": 1.27, "work_function_eV": [4.03, 3.9], "mean_tensile_surface_stress_averaged_over_directions_N_per_m": 1.1, "outer_atoms_move_out_from_slab_middle_A": [{"Pt": -0.2, "In": {"least": -0.17, "greatest": 0.1}}, {"Pt": -0.2}]}, "structure": {"cell": {"a": 7.597, "c": 3.804}, "sites": [["Er", "3f", 0.4054, 0, 0], ["Pt", "1a", 0, 0, 0], ["Pt", "2d", "1/3", "2/3", 0.5], ["In", "3g", 0.7382, 0, 0.5]], "relaxed_in": "r²SCAN", "starting_structure": "a measured one from the Crystallography Open Database", "slab": {"atoms": 72, "thickness_A": 10.8, "surface_cell": {"a": 8.5, "b": 16.99, "gamma": 78.5}}}, "ground_state": {"method": "r²SCAN", "program": "our DFT code", "energy_above_hull_meV_per_atom": 0, "magnetic_order_without_4f_moments": "none"}, "notes_on_the_results": {"notes": ["The cut breaks 12.7 Er–In (3.16 to 3.31 Å), 10.6 Er–Pt (2.99 to 3.08 Å) and 8.5 Pt–In (2.75 to 2.84 Å) bonds per nm², for the two new faces together.", "Another cut of this face gives 1.2 J/m², as the mean of its two sides.", "The remaining notes are on the crystal's structure and ground state.", "Learned potentials relaxed some other structures of this formula and put them higher, and DFT didn't calculate them, so one may still be lower."]}, "run_times": {"this_property": ["The learned potential PET-OMat, first guess at the structure, which DFT may not use (9 atoms): 13 s on 4 vCPUs (Intel Xeon).", "The learned potential PET-OMat, screening and relaxations of candidate slabs, 3 runs (at most 112 atoms): from 22 s (1 face) to 3.8 min (10 faces) on 16 vCPUs, summing to 4.8 min.", "Our DFT code, r²SCAN relaxation in a fixed cell, 4 runs (cell with vacuum): from 27 s (27 atoms, 25 k-points, 4 steps) to 5.3 min (72 atoms, 15 k-points, 5 steps) on 16 vCPUs (AMD EPYC), summing to 7.4 min.", "Our DFT code, r²SCAN single point, 5 runs: from 32 s (18 atoms, 120 k-points, cell with vacuum) to 6.2 min (72 atoms, 28 k-points, cell with vacuum) on 16 vCPUs (AMD EPYC), summing to 11 min.", "Our DFT code, r²SCAN single point, 3 runs (9 atoms): from 31 s (1,152 k-points) to 1.9 min (1,225 k-points) on 4 vCPUs (AMD EPYC), summing to 4.2 min.", "Together these used 6.5 vCPU-hours.", "These runs were for 4 cuts of its faces together."]}}